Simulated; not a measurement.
{"fragment": "CH3CHCH", "formula": "C3H5", "face": "RuAl(110)", "about": "Part of a network of reactions for the thermal atomic layer deposition of RuAl on itself. The slab was cut from the crystal at rev-vdW-DF2's lattice (a = 2.993 Å), and is 6.3 Å thick, with its lowest 50% of atoms held and Al and Ru outermost. In rev-vdW-DF2 its surface energy is 42% above that of the lowest face that was tried, (100), at chemical potentials midway between those of the film's equilibria with its two neighbouring solids. In rev-vdW-DF2's tests of this slab with Cl, CO and an adatom, a finer k-mesh than the energies' moved an energy of adsorption by up to 0.007 eV (0.4%), a wider cell (where the site was the same) by 0.01 eV (0.6%), and more held layers by 0.05 eV (2.7%), where the percentages are of those energies' mean size. The clean slab has no moment in rev-vdW-DF2, but r²SCAN+rVV10 has a magnetic state that is 1 meV an atom lower, which isn't used.", "method": "Plane-wave PAW DFT. rev-vdW-DF2 made the structures and vibrations, from starts that learned potentials proposed, and r²SCAN+rVV10, optB88-vdW and RPBE are single points on those structures. optB88-vdW is close kin to rev-vdW-DF2, so their agreement shows little, and RPBE has no dispersion, so it binds large fragments too weakly. A star marks what is adsorbed. Each fragment is alone in its cell on a clean face, where a film that grows is crowded and rough. Energies are electronic, with no zero-point energy unless they say so. The slab is Al32Ru32, with its lowest 32 atoms held, in a cell of 1.01 nm² by 25 Å, with a dipole correction. Its k-mesh is 2×2 shifted for structures and 3×3 for energies, which are extrapolated from a Gaussian smearing of 0.2 eV. Each energy had a search for lower electronic states. rev-vdW-DF2's also tested for a magnet, and the other methods have spin only where it found one. Free molecules and solids were relaxed in rev-vdW-DF2 too, in cells and meshes of their own, and each method has one cutoff for them and the slab. Atoms count as bonded within 1.22 times the sum of their covalent radii plus 0.1 Å, and hollows of different stacking aren't told apart. Wavenumbers are with the slab held still, so by the reduced mass the stretch of a bond to one of its atoms is too low, by up to about half where that atom is much the lighter.", "search": "The learned potential PET-MAD relaxed 112 starts, which were made by docking it at random sites. It then tried 64 changes to the lowest. Another learned potential relaxed 144 more starts. DFT relaxed 5 of the proposed structures.", "known_errors": ["Against 9 binding energies of H, O and small molecules on Ru, Rh and Ir, derived from measurements, the mean absolute error was 0.33 eV (29% of the mean size) in rev-vdW-DF2, 0.49 (43%) in r²SCAN+rVV10, 0.33 (29%) in optB88-vdW and 0.29 (25%) in RPBE. In rev-vdW-DF2, all of them were too strong. RPBE's error is mostly that of NH₃ and two alkanes, which it binds too weakly or not at all. In rev-vdW-DF2, 7 differences between them of over 0.2 eV (0.61 on average) were 25% off, and 100% had the right sign. So rev-vdW-DF2 missed our pass mark (0.2 eV and 25%, with differences under 50% off and 85% right in sign). Trends between faces are barely tested. No measured case had a halogen, a precursor or a large ligand, or was on Mo or a compound.", "A random 75 early fragments were searched again, about three times as hard and from another seed. In rev-vdW-DF2 that found a state over 0.1 eV lower (3% of a mean formation energy) in 6 of them, by at most 0.8 eV. The larger ones among them had had about 50 to 65 starts on PET-MAD, where later ones have 112."], "first_starts_that_became_something_else_on_PET-MAD": {"CH3CCH* + H*": 8}, "formation_energy_eV": {"reaction": "3 CH4(g) → CH3CHCH* + 3.5 H2(g)", "rev-vdW-DF2": 1.9, "r²SCAN+rVV10": 2.09, "optB88-vdW": 1.95, "RPBE": 2.91, "range": "1.01 eV, 46% of their mean size (0.19 eV without RPBE)", "signs": "agree"}, "in_rev-vdW-DF2": {"bonded": "C to 1 Al and 2 Ru; C to 1 Ru", "bonds_to_the_slab_Å": {"C1–Ru(s)": [2.08, 2.19], "C1–Al(s)": [2.22], "C3–Ru(s)": [2.21]}, "own_bonds_Å": {"C1–H2": 1.12, "C1–C3": 1.44, "C3–H4": 1.1, "C3–C5": 1.51, "C5–H6": 1.1, "C5–H7": 1.1, "C5–H8": 1.1}, "bader_charge_e": -0.66, "bader_charges_e": {"C1": -0.59, "H2": -0.01, "C3": -0.1, "H4": -0.0, "C5": 0.03, "H6": 0.01, "H7": 0.01, "H8": -0.0}, "work_function_eV": {"clean": 4.91, "with_it": 4.59}, "d_band_centre_of_the_bonded_atoms_when_clean_eV": -0.83, "largest_move_of_a_slab_atom_Å": 0.14, "wavenumbers_cm-1": "66 124 184 225 253 342 419 561 767 805 911 993 1026 1173 1196 1332 1348 1422 1430 2766 2910 2967 2982 3013", "poses_and_their_eV_above_it_on_the_structures_mesh": [["C to 1 Al and 2 Ru; C to 1 Ru", 0.0], ["C to 1 Al and 2 Ru; C to 1 Ru", 0.15], ["C to 1 Al and 2 Ru; H to 1 Ru; C to 1 Ru", 0.39], ["C to 1 Al and 2 Ru; H to 1 Ru", 0.44]], "structure_Å": "C1 0.00 0.00 1.50; H2 0.78 -0.61 2.02; C3 -0.23 1.25 2.18; H4 -1.27 1.55 2.33; C5 0.68 1.69 3.31; H6 0.66 2.78 3.42; H7 0.34 1.25 4.27; H8 1.72 1.38 3.13; Al(s) 1.37 -0.82 -0.05; Ru(s) 0.46 1.64 0.11; Ru(s) -1.27 -0.83 0.08"}, "doubts": ["Some of these results are doubtful; see the notes after them."], "notes_on_the_results": {"doubts": ["In DFT 1 of its 5 starts didn't stay whole, and the lowest of those became CH3CCH* + H*, so this minimum may be a high and short-lived one, whose energy is no guide to how strongly the face binds it."]}, "run_times": ["a search for a fragment's poses with the learned potential PET-MAD (72 atoms): 276 s on 16 vCPUs (Intel Xeon).", "relaxations with a learned potential, and not DFT (72 atoms): 21 s on one shared H100.", "rev-vdW-DF2 relaxation of a slab, 6 runs (64 to 72 atoms): 22 to 249 s each on 16 vCPUs (AMD EPYC, Intel Xeon).", "rev-vdW-DF2 single point on a slab, with a search for lower electronic states, 3 runs (64 to 72 atoms): 15 to 615 s each on 16 vCPUs (AMD EPYC, Intel Xeon).", "r²SCAN+rVV10 single point on a slab, with a search for lower electronic states, 2 runs (64 to 72 atoms): 130 to 202 s each on 16 vCPUs (AMD EPYC, Intel Xeon).", "optB88-vdW single point on a slab, with a search for lower electronic states, 2 runs (64 to 72 atoms): 27 to 29 s each on 16 vCPUs (AMD EPYC).", "RPBE single point on a slab, with a search for lower electronic states, 2 runs (64 to 72 atoms): 24 to 29 s each on 16 vCPUs (AMD EPYC).", "rev-vdW-DF2 force constants of an adsorbate by finite differences in the DFT code, 2 runs (72 atoms): 275 to 623 s each on 16 vCPUs (AMD EPYC, Intel Xeon)."]}